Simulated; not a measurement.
{"formula": "BP", "space_group": "F-43m", "property": "the optical frequencies, with the atoms that move in each", "method": {"name": "lattice dynamics at Γ, starting from the crystal as relaxed in RPBE", "program": "our DFT code", "run_in": "RPBE", "as_run": ["Our DFT code calculated the vibrations at Γ by perturbation theory in RPBE, for the relaxed crystal."], "in_general": "The harmonic frequencies at the zone centre of the primitive cell are calculated in the ground state's own method and magnetic order, for a metal or an insulator. They leave out the longitudinal shift, anharmonicity and the rest of the zone, so they can't show that a crystal is stable. Against 15 or more crystals' measurements, r²SCAN's and HSE06's highest frequency was typically 2 or 3% off, more if soft. Our DFT code gives the force constants, or VASP the forces on displaced atoms, from which our own scripts take them. The scripts impose the crystal's symmetry and the acoustic sum rule, and find the modes."}, "notes": ["Our DFT code calculated the vibrations at Γ by perturbation theory in RPBE, for the relaxed crystal."], "structure": {"cell": {"a": 4.575}, "sites": [["B", "4a", 0, 0, 0], ["P", "4c", 0.25, 0.25, 0.25]], "relaxed_in": "RPBE", "starting_structure": "a measured one from the Crystallography Open Database"}, "values": {"lowest_optical_vibration_at_Γ_in_cm⁻¹": 791, "highest_vibration_at_Γ_without_the_longitudinal_shift_in_cm⁻¹": 791}, "notes_on_the_results": {"notes": ["Optical vibrations at Γ in cm⁻¹: 791 (×3). Its kinetic energy is 74% B and 26% P. In a polar crystal these are the transverse frequencies.", "Each element's frequency in cm⁻¹, if one of its atoms moved in every primitive cell, all in step, with the other atoms held, as a root mean square over sites and directions: B 681 and P 403. That leaves out the forces between an atom and its own copies, the nearest 3.2 Å away, so an atom that moved alone could be far faster. The root mean square of all the frequencies at Γ, with the three acoustic ones as zero, is 560 cm⁻¹."]}, "run_times": {"this_calculation": ["Our DFT code, RPBE DFPT Γ-point phonons with their ground state (2 atoms, 7×7×7 k-mesh): 1 s on 4 vCPUs (Intel Xeon)."]}}